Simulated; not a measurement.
{"formula": "Cu2In2Te3S", "space_group": "C2", "property": "point defect", "of": {"defect": "Cu on In's site"}, "method": {"name": "r²SCAN+rVV10 supercell at one k-point, searched from several starting structures in PBEsol, corrected for its size, and set against HSE06's band edges", "program": "VASP 6.6.1, with our DFT code for the band edges and the permittivity, and pydefect 0.10.1 for the correction", "known_error": "This sort of defect wasn't checked systematically, but donors' levels deeper than 0.1 eV were 0.4 eV from measured ones on average, and anion vacancies' 0.6 eV; formation energies were 0.5 eV off for Schottky and Frenkel pairs, nearly all in halides, and a like calculation of neutral oxygen vacancies was 0.8 eV off."}, "notes": ["Each charge's spin was chosen at a k-point that splits degenerate levels, and in PBEsol unless another came close there, so a higher one may be the true one. Only the nearest neighbours are listed, so longer bonds may be left out.", "The remaining notes are on the crystal's structure and ground state.", "r²SCAN+rVV10 puts Cu's and Ag's filled d levels too high, so such a compound's gap is typically 0.6 to 1.1 eV too narrow, and can close.", "With spin–orbit coupling a gap in r²SCAN+rVV10 is usually too narrow, so it needn't be nearer the real one than the gap without."], "caution": "Some of these results are doubtful; see the notes after them.", "structure": {"cell": {"a": 13.473, "b": 6.014, "c": 6.04, "beta": 116.6}, "sites": [["Cu", "4c", 0.1131, 0, 0.8351], ["In", "4c", 0.1203, 0.4564, 0.3844], ["Te", "2a", 0, 0.759, 0], ["Te", "4c", 0.2492, 0.7257, 0.7884], ["S", "2b", 0, 0.2036, 0.5]], "relaxed_in": "r²SCAN+rVV10", "starting_structure": "a calculated one from the Open Quantum Materials Database"}, "values": {"stable_charges": null, "transition_levels": null, "formation_energy_with_fermi_level_at_valence_band_top_eV": null, "formation_energy_with_fermi_level_in_mid_gap_eV": null}, "ground_state": {"method": "r²SCAN+rVV10", "program": "our DFT code", "energy_above_hull_meV_per_atom": 20, "magnetic_order": "none"}, "notes_on_the_results": {"notes": ["Charges from 0 to −4 were calculated, in a supercell of 48 atoms whose images lie 11.3 Å apart. There, at one mean-value k-point, away from Γ, VASP relaxed 17 defect structures with PBEsol, and then, with r²SCAN+rVV10, the best at each charge that the defect held. A relaxation stops, often at its first step in the second functional, once it is predicted to gain under 4 meV more in the first or 8 meV in the second, and that gain is counted. One that runs out of steps may have up to 50 meV left. The size correction (after Kumagai and Oba) uses a static permittivity of 12.5 to 13.7 by axis, from our DFT code's perturbation theory with r²SCAN. That functional gives this crystal a direct gap of only 0.45 eV, so the permittivity is a rough one, from a coarse k-mesh that avoids the points of high symmetry.", "The band edges are HSE06's, by our DFT code, 1.0 eV apart. Aligned by the mean electrostatic potential, HSE06's valence-band top lies 0.42 eV below r²SCAN+rVV10's, and its conduction-band bottom 0.15 eV above r²SCAN+rVV10's, whose gap is 0.43 eV with the supercell's settings. These values leave out spin–orbit coupling, which narrows the ground state's gap by 0.12 eV. Unless it is said below, a deep level stays put while those edges move, so its depth changes by that edge's shift.", "The defect's levels aren't settled, since at a charge of −4 the whole cell rearranged. Started from the same rearrangement, the perfect supercell gains nothing that matters in PBEsol, so the rearrangement is the defect's own, and reaches too far for this cell.", "The study goes on without counting those runs of the defect, so none of the numbers below is settled. As the Fermi level rises through the gap, the defect's charge goes from 0 to −1, then −2. (0/−1) lies 0.13 eV above the valence-band top and 0.86 eV below the conduction-band bottom. (−1/−2) lies 0.44 eV above the valence-band top and 0.55 eV below the conduction-band bottom. At a charge of 0 and −1 the hole has a wide orbital made of the band's own states, so that hole's energy is counted from the valence-band top, and moves with it from r²SCAN to HSE06.", "At a charge of −2, it has 1 S at 2.27 Å and 3 Te at 2.60 to 2.63 Å, where In had 1 S at 2.54 Å and 3 Te at 2.78 to 2.82 Å. At a charge of −1, with one unpaired electron, it has 1 S at 2.28 Å and 3 Te at 2.60 Å, where In had 1 S at 2.54 Å and 3 Te at 2.78 to 2.82 Å. At a charge of 0, it has 1 S at 2.28 Å and 3 Te at 2.60 Å, where In had 1 S at 2.54 Å and 3 Te at 2.78 to 2.82 Å.", "Formation energy, not settled: 0.47 eV with the Fermi level in mid-gap (0.89 eV at the valence-band top and −0.52 eV at the conduction-band bottom), under the conditions of growth that favour the defect most, with chemical potentials, counted from the elements at 0 K, of −0.13 eV for Cu and −1.18 eV for In, in equilibrium with solid CuInTe₂ from the Materials Project and solid CuTe from the Materials Project. Under the conditions that favour it least, it costs 0.63 eV more. Where the energy is below zero, the defect would form until it had moved the Fermi level. These energies put the crystal 20 meV per atom above its competing phases of other formulas, which is within the functional's error, so it is taken as level with them, which narrows the chemical potentials' range or fixes them.", "At a charge of −1 the defect can capture an electron from the conduction-band bottom, which frees 0.55 eV. Its luminescence isn't settled, since its levels aren't, so these numbers are only for information. The atoms then move, by 1.2 amu^½ Å in mass-weighted distance, and give 0.05 eV to phonons, so the emission peaks at 0.51 eV. Of that relaxation, 0.03 eV is the correction for the cell's size, mostly for the ions' polarisation beyond it. The motion and its forces are only those within the cell. They relax too little within the cell for the phonons' energy to be told from noise, but by a classical estimate the band is 0.12 eV wide at half its height at 300 K. As it came, that energy is 23 meV, for a Huang–Rhys factor of 2.1, which is only for information. The two states' parabolas cross 1.4 eV up, which is the classical barrier to capture without light. Any error in HSE06's gap passes into these energies.", "At a charge of 0 and −4 at least one starting structure didn't settle, or rearranged the whole cell, and is left out. Where Cu has a partly filled d or f shell, its levels are less sure, since r²SCAN misplaces such a shell. The spin isn't settled, since with two unpaired electrons the charge of 0 lies only about 0.07 eV higher than with none. No run was made at a positive charge, since the search stops where PBEsol shows no level of the defect's own for more holes, so such a state isn't ruled out.", "These further numbers aren't settled. Another state at a charge of −4 isn't counted, since the whole cell rearranged. If it is counted, then by r²SCAN+rVV10's own states, at 0, −1, −2 and −4, the uncounted state at a charge of −4 misses being stable by 1.98 eV."]}, "run_times": {"this_property": ["Our DFT code, r²SCAN single point, 2 runs (8 atoms): 14 s (50 k-points) and 20 s (200 k-points) on 4 vCPUs.", "Our DFT code, r²SCAN single point with band energies, 3 runs (8 atoms): from 10 s (5×5×5 k-mesh, bands at 4 k-points) to 40 s (96 k-points, bands at 194 k-points) on 4 vCPUs, summing to 67 s.", "Our DFT code, HSE06 single point with band energies (8 atoms, 75 k-points, bands at 1 k-point): 2.0 min on 16 vCPUs (Intel Xeon).", "Our DFT code, HSE06 single point (8 atoms, 75 k-points): 62 s on 16 vCPUs (AMD EPYC).", "Our DFT code, r²SCAN DFPT permittivity and Born charges with their ground state (8 atoms, 48 k-points): 6.6 min on 4 vCPUs (AMD EPYC 9R45).", "Our DFT code, r²SCAN DFPT Γ-point phonons with their ground state (8 atoms, 48 k-points): 29 min on 4 vCPUs (AMD EPYC 9R45).", "pydefect, finite-size charge corrections, 19 runs: 2 to 3 s each on 4 vCPUs (AMD EPYC), summing to 45 s.", "Its runs, timed or not, include those on the perfect crystal, and any on an element, but not those behind its hull of competing phases."]}}